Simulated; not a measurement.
{"formula": "ZrNiSn", "space_group": "F-43m", "property": "the elastic constants, and the bulk, shear and Young's moduli", "method": {"name": "small strains, starting from the crystal as relaxed in vdW-DF3-opt2", "program": "VASP 6.6.1", "run_in": "vdW-DF3-opt2", "as_run": ["VASP strained the relaxed crystal, in vdW-DF3-opt2."], "in_general": "The cell is strained slightly along each independent direction, its atoms are relaxed, and the elastic constants are read from the stresses, in the ground state's own method and magnetic order. The moduli are Hill's means for a dense polycrystal at 0 K. They say how a perfect crystal gives at first, and nothing of when it yields or breaks. Our DFT code, VASP or ABINIT gives the forces and stresses, and our own scripts fit the constants to them. Outside our DFT code they also relax the atoms, and they correct VASP's stress for its cutoff."}, "notes": ["VASP strained the relaxed crystal, in vdW-DF3-opt2."], "structure": {"cell": {"a": 6.105}, "sites": [["Zr", "4a", 0, 0, 0], ["Ni", "4c", 0.25, 0.25, 0.25], ["Sn", "4b", 0.5, 0.5, 0.5]], "relaxed_in": "vdW-DF3-opt2", "starting_structure": "a calculated one from the Materials Project"}, "values": {"bulk_modulus_in_GPa": 129, "shear_modulus_in_GPa": 75, "Young's_modulus_in_GPa": 189}, "notes_on_the_results": {"notes": ["Elastic constants in GPa (atoms relaxed under strains of about 1%): C₁₁ = 245, C₁₂ = 70.7, C₄₄ = 68.4.", "A polycrystal, by Hill's mean: bulk modulus 129 GPa, shear modulus 75.5 GPa, Young's modulus 189 GPa, Poisson's ratio 0.26."]}, "run_times": {"this_calculation": ["The learned potential PET-OMat, finite-difference Hessian to precondition DFT's relaxation, 2 runs (3 atoms): 8 to 9 s each on 4 vCPUs (Intel Xeon).", "VASP, vdW-DF3-opt2 relaxation in a fixed cell for the elastic constants, 2 runs (3 atoms, 1,024 k-points, 3 steps): 1.8 to 2.4 min each on 16 vCPUs (AMD EPYC).", "Together these used 68 vCPU-minutes."]}}